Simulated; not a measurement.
{"formula": "Sb2(SO4)3", "space_group": "R-3", "property": "band gap", "method": {"name": "HSE06, without phonons or spin–orbit coupling, but for the values that name the coupling", "program": "dft", "known_error": "In our tests on crystals other than halides to which it gave 4 to 6 eV, HSE06 missed 14 measured band gaps by 0.4 eV on average, nearly always too narrow, and 28 edges of absorption by as much, either way."}, "notes": ["The change that spin–orbit coupling makes to the gap is from HSE06 made self-consistent with it.", "Coordinates of k are in the reciprocal axes of the conventional cell."], "caution": "The crystal's structure or ground state is in some doubt; see the notes after the results.", "structure": {"cell": {"a": 9.461, "c": 20.737}, "sites": [["Sb", "6c", 0, 0, 0.1295], ["Sb", "6c", 0, 0, 0.3618], ["S", "18f", -0.0092, 0.251, 0.7496], ["O", "18f", -0.0081, 0.8162, 0.187], ["O", "18f", 0.0109, 0.2496, 0.0857], ["O", "18f", 0.0355, 0.5137, 0.0687], ["O", "18f", 0.0713, 0.1968, 0.6996]], "relaxed_in": "r²SCAN", "starting_structure": "a calculated one from the Materials Project"}, "values": {"band_gap_eV": 5.79, "gap_type": "direct", "valence_top_at": "zone-boundary point k = (0, 0, 1.5)", "conduction_bottom_at": "zone-boundary point k = (0, 0, 1.5)", "least_direct_gap_eV": 5.79, "band_gap_with_spin_orbit_eV": 5.67, "gap_type_with_spin_orbit": "indirect, but nearly direct", "least_direct_gap_with_spin_orbit_eV": 5.68}, "ground_state": {"method": "r²SCAN", "program": "dft", "energy_above_hull_meV_per_atom": 21, "band_gap_eV": 4.92, "band_gap_with_spin_orbit_eV": 4.78, "magnetic_order": "none"}, "notes_on_the_results": {"notes": ["The remaining notes are on the crystal's structure and ground state.", "The crystal's relaxation moved far from the starting structure.", "The crystal lies 21 meV per atom above another structure of this formula, one from OQMD in space group P2_1/c."]}, "run_times": {"this_property": ["HSE06 single point with band energies, 2 runs (34 atoms): 21 s (9 k-points, bands at 2 k-points) and 26 s (16 k-points, bands at 3 k-points) on 16 vCPUs (AMD EPYC).", "HSE06+SOC single point with band energies (34 atoms, 9 k-points, bands at 2 k-points): 2.0 min on 32 vCPUs (AMD EPYC).", "Together these used 78 vCPU-minutes."]}}